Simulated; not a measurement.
{"formula": "K2NaVOF5", "space_group": "I4mm", "property": "band gap", "method": {"name": "HSE06, without phonons or spin–orbit coupling", "program": "dft", "known_error": "In our tests on seven magnetic oxides of Ti or V, HSE06's gap was 0.9 to 2.2 eV wider than the measured one."}, "notes": ["Excitations within a partly filled d shell can absorb light far below this gap.", "Coordinates of k are in the reciprocal axes of the conventional cell.", "The remaining notes are on the crystal's structure and ground state.", "r²SCAN+U can choose the wrong magnetic order, or give one to a crystal that really has none.", "A U can give moments to a compound with one d electron that really has none, as it does the metal SrVO₃, and VO₂, whose ions really pair."], "caution": "The crystal's structure or ground state is in some doubt; see the notes after the results.", "values": {"band_gap_eV": 4.18, "gap_type": "direct", "valence_top_at": "zone-boundary point k = (0.5, 0.5, 0)", "conduction_bottom_at": "zone-boundary point k = (0.5, 0.5, 0)", "least_direct_gap_eV": 4.18, "sizes_of_the_largest_moments_within_atomic_spheres_μB": {"V": 0.74}}, "structure": {"cell": {"a": 5.858, "c": 8.193}, "sites": [["K", "4b", 0, 0.5, 0], ["Na", "2a", 0, 0, 0.2477], ["V", "2a", 0, 0, 0.7634], ["O", "2a", 0, 0, 0.9635], ["F", "2a", 0, 0, 0.5171], ["F", "8c", 0.2321, 0.2321, 0.7375]], "relaxed_in": "r²SCAN+U (U = 1 eV on V)", "starting_structure": "a calculated one from the Materials Project"}, "ground_state": {"method": "r²SCAN+U", "program": "dft", "energy_above_hull_meV_per_atom": 0, "band_gap_eV": 2.33, "magnetic_order": "ferromagnetic", "kind_of_order_is_decided_in_this_method": false}, "notes_on_the_results": {"notes": ["Both edges belong to the majority spin.", "The remaining notes are on the crystal's structure and ground state.", "The magnetic order is undecided, since the lowest states are too close to rank with confidence.", "The gap depends on the order: in r²SCAN+U and on the same k-points, another state, with opposed spins and no net moment, has a gap that is 0.10 eV wider."]}, "run_times": {"this_property": ["HSE06 single point with band energies (10 atoms, 75 k-points, bands at 4 k-points, spin-polarised): 46 s on 16 vCPUs (AMD EPYC)."]}}